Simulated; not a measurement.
{"formula": "RhV2S6", "space_group": "C2/m", "property": "Bader charges", "method": {"name": "r²SCAN+rVV10, with Bader's analysis of the density", "program": "our DFT code", "known_error": "In our tests on over 100 crystals, our DFT code's and VASP's mean charges of an element differed by 0.01 e in the median, and by about 0.3 e at most, in perchlorates, where our DFT code's match a calculation with all the electrons."}, "notes": ["A Bader charge is not an oxidation state: in a salt it's usually smaller, and in an alloy it also counts how the atoms share the space.", "Our own script averages the atoms' charges, and gives any maximum of the density on a bond between two like atoms of a non-metal or metalloid to those atoms.", "Electrons between the atoms, as in an electride, count as an atom's unless the density has a maximum there."], "structure": {"cell": {"a": 11.824, "b": 3.02, "c": 9.664, "beta": 115.86}, "sites": [["Rh", "2a", 0, 0, 0], ["V", "4i", 0.3221, 0, 0.7082], ["S", "4i", 0.0106, 0, 0.2437], ["S", "4i", 0.2154, 0, 0.1305], ["S", "4i", 0.3315, 0, 0.4561]], "relaxed_in": "r²SCAN+rVV10", "starting_structure": "a calculated one from the Alexandria database"}, "values": {"mean_charges_e": {"Rh": 0.33, "V": 1.56, "S": -0.57}, "mean_basin_volumes_Å3": {"Rh": 15.9, "V": 8.2, "S": 20.5}}, "ground_state": {"method": "r²SCAN+rVV10", "program": "our DFT code", "energy_above_hull_meV_per_atom": 147, "magnetic_order": "none"}, "run_times": {"this_property": ["Our DFT code, r²SCAN+rVV10 single point with Bader charges (9 atoms, 735 k-points): 18 s on 16 vCPUs (AMD EPYC)."]}}